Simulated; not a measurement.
{"formula": "BaMg2In3", "space_group": "P6_3/mmc", "property": "relaxed structure and formation energy", "method": {"name": "r²SCAN", "program": "dft", "known_error": "On alloys and other crystals with few anions or none in our tests, it missed measured formation enthalpies by 0.05 eV per atom and volumes by 1.5% on average. Its competing phases and elements may have used any of our builds. Put on one zero, their energies agreed within 0.13 meV per atom in nine of ten, but about one magnetic run in fifty ended in another state."}, "notes": ["A learned potential took the relaxation's first steps, and DFT finished it. No distortion of lower symmetry was looked for, except any that an order of spins or orbitals brings, so the crystal may be unstable against one.", "The hull is built from a list of measured and predicted phases of these elements, in the same method. Most of those were relaxed by a learned potential and then loosely by DFT, which in a few left the potential's cell as it was.", "The states at the Fermi level are averaged over about 0.1 eV.", "A label such as In1 counts that element's sites, in the structure's order.", "The formation energy is relative to bcc Ba, hcp Mg and tetragonal In.", "Our list of phases has no other structure of this formula, so none was compared."], "values": {"formation_energy_eV_per_atom": -0.304, "energy_above_hull_meV_per_atom": 120, "cohesive_energy_eV_per_atom": 2.41, "band_gap_eV": 0.0, "states_at_fermi_level_per_eV_per_atom": 0.54, "unenhanced_sommerfeld_coefficient_mJ_per_K2_per_mol_of_atoms": 1.26, "density_g_per_cm3": 5.02, "volume_Å3_per_atom": 29.21, "magnetic_order": "none", "dimensions_of_bonding": 3, "is_polar": false, "nearest_neighbours_Å": {"Mg–In": 2.97, "Ba–In": 3.58}, "neighbours": {"Ba": "8 In (6 at 3.58 and 2 at 4.08 Å) and 6 Mg at 4.07 Å", "Mg": "7 In (3 at 2.97, 3 at 3.12 and 1 at 3.15 Å), 3 Mg at 3.74 Å and 3 Ba at 4.07 Å", "In1": "6 Mg at 3.12 Å, 6 In at 3.47 Å and 2 Ba at 4.08 Å", "In2": "4 Mg (3 at 2.97 and 1 at 3.15 Å), 3 In at 3.47 Å and 3 Ba at 3.58 Å"}, "lowest_mixture_of_other_formulas": [{"formula": "Ba2Mg3In5", "space_group": "P-4m2", "share_of_atoms": 0.379, "formation_energy_eV_per_atom": -0.463, "structure_is_by_analogy": true}, {"formula": "BaMgIn3", "space_group": "I-4m2", "share_of_atoms": 0.341, "formation_energy_eV_per_atom": -0.5, "structure_is_from": "the Materials Project"}, {"formula": "Ba3Mg20In14", "space_group": "Pm-3m", "share_of_atoms": 0.28, "formation_energy_eV_per_atom": -0.278, "structure_is_by_analogy": true}], "energy_above_that_mixture_meV_per_atom": 120}, "structure": {"cell": {"a": 4.981, "c": 16.317}, "sites": [["Ba", "2b", 0, 0, 0.25], ["Mg", "4f", "1/3", "2/3", 0.0735], ["In", "2a", 0, 0, 0], ["In", "4f", "1/3", "2/3", 0.6196]], "relaxed_in": "r²SCAN", "before_relaxation": {"source": "a calculated one from the Alexandria database", "space_group": "P6_3/mmc", "cell": {"a": 5.003, "c": 16.409}, "sites": [["Ba", "2b", 0, 0, 0.25], ["Mg", "4f", "1/3", "2/3", 0.0743], ["In", "2a", 0, 0, 0], ["In", "4f", "1/3", "2/3", 0.6208]]}}, "notes_on_the_results": {"notes": ["No lower state came from starting with parallel or opposed spins."]}, "run_times": {"relaxation_and_ground_state": ["The learned potential PET-MAD, first guess at the structure, which DFT may not use (12 atoms): 12 s on 4 vCPUs (AMD EPYC).", "r²SCAN single point, 9 runs (12 atoms): from 7 s (147 k-points, light settings) to 50 s (147 k-points, spin-polarised, light settings) on 4 vCPUs (Intel Xeon), summing to 4.7 min.", "r²SCAN single point, 2 runs (24 atoms, 72 k-points, spin-polarised, light settings): 18 to 29 s each on 16 vCPUs (Intel Xeon).", "r²SCAN relaxation, 2 runs (12 atoms, 4 steps): 5 s (192 k-points) and 21 s (300 k-points) on 16 vCPUs.", "r²SCAN single point with band energies (12 atoms, 192 k-points, bands at 78 k-points): 6 s on 16 vCPUs (AMD EPYC).", "Together these used 41 vCPU-minutes."]}}